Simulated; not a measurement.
{"formula": "K3Fe(PO4)2", "space_group": "P-3m1", "property": "magnetic ground state among collinear orders", "method": {"name": "r²SCAN+U (U = 2.5 eV on Fe)", "program": "dft", "known_error": "On oxides and halides with a U in our tests, it told rightly whether a magnet has a net moment or is an antiferromagnet in 158 of 184, missed measured ordered moments by 0.3 μB on average, and gave an order to 10 of 11 that really have none. Its competing phases and elements may have used any of our builds. Put on one zero, their energies agreed within 0.13 meV per atom in nine of ten, but about one magnetic run in fifty ended in another state."}, "notes": ["The moments are spins alone, and a site's is that within a sphere whose radius is about 0.4 of its atom's shortest bond.", "A label such as O2 counts that element's sites, in the structure's order.", "In our tests on oxides, the gap in r²SCAN with a U missed measured ones by 0.5 eV on average, and was about as often too wide as too narrow.", "The nearest spins form triangles, whose three spins can't all be opposed. So a non-collinear order, which this search leaves out, may be lower."], "caution": "Some of these results are doubtful; see the notes after them.", "values": {"magnetic_order": "antiferromagnetic", "kind_of_order_is_decided_in_this_method": true, "net_moment_μB_per_formula_unit": 0.0, "site_moments_μB": {"Fe": [4.09, -4.09], "O2": [0.07, -0.07]}, "list_of_orders": [{"order": "the ground state's order (spins opposed in 2/3 of the Fe–Fe pairs at 5.39 Å and all at 7.50 Å)", "energy_meV_per_magnetic_atom": -8.0}, {"order": "spins opposed in 2/3 of the Fe–Fe pairs at 5.39 Å and none at 7.50 Å", "energy_meV_per_magnetic_atom": -8.0}, {"order": "spins opposed in none of the Fe–Fe pairs at 5.39 Å and all at 7.50 Å", "energy_meV_per_magnetic_atom": 0.0}, {"order": "parallel spins", "energy_meV_per_magnetic_atom": 0}]}, "structure": {"cell": {"a": 5.388, "c": 7.499}, "sites": [["K", "1a", 0, 0, 0], ["K", "2d", "1/3", "2/3", 0.2702], ["Fe", "1b", 0, 0, 0.5], ["P", "2d", "1/3", "2/3", 0.726], ["O", "2d", "1/3", "2/3", 0.9269], ["O", "6i", 0.1768, 0.8232, 0.6556]], "relaxed_in": "r²SCAN+U (U = 2.5 eV on Fe)", "starting_structure": "a calculated one, made by putting other elements into a structure from the Materials Project or the Crystallography Open Database and relaxing it with the learned potential PET-OMat"}, "ground_state": {"method": "r²SCAN+U", "program": "dft", "energy_above_hull_meV_per_atom": 11}, "notes_on_the_results": {"notes": ["By their coarse meshes of k-points, the list's energies can be several meV off.", "The crystal lies 11 meV per atom above another structure of this formula, one built by analogy with a form of Na₃FeP₂O₈, in space group C2/c.", "Spins are opposed in 2/3 of the Fe–Fe pairs at 5.39 Å and in all at 7.50 Å. The spins form alternating (011) layers, 4.0 Å apart.", "This is the lowest state found from five collinear starts. The list's distances and energies, per Fe, are from rougher runs with fewer k-points, on the structure relaxed from parallel spins. With the full k-points, and relaxed only where that promised a gain, this state lies 8.0 meV per Fe below parallel spins. Relaxing this order promised next to no gain, so its structure is the one to which the parallel start relaxed. The list leaves out the state without moments, which lies at +3255."]}}